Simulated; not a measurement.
{"formula": "HgUI4", "space_group": "C2/c", "property": "electric field gradients and quadrupole couplings", "method": {"name": "r²SCAN+rVV10", "program": "dft", "known_error": "These runs use the DFT code's usual PAW data, as the ground state did."}, "notes": ["The gradients are for atoms at rest. Vzz is the tensor's principal value of largest size. A coupling is the size of eQVzz/h, for the isotope's tabulated quadrupole moment Q (Stone, IAEA, INDC(NDS)-0833, 2021). A site's number counts its element's sites in the structure's order.", "Spin–orbit coupling is left out, which can move the gradients at and beside Hg, U and I. In our tests it moved some heavy elements' by next to nothing, and Bi's in Bi₂Se₃ by over half.", "We haven't compared a gradient at Hg with measurement, so the known error doesn't cover it.", "The gradients are those of the magnetic state, whose order, uneven filling of the orbitals or slight distortion can give a site a gradient or an asymmetry that the structure's symmetry forbids. Where it makes a site's atoms differ, the largest is given. An NQR line leaves out the hyperfine field of that order, which would split it.", "The remaining notes are on the crystal's structure and ground state.", "A partly filled 5f shell has several states in r²SCAN, and a calculation can end in one that is up to 0.1 eV per atom above the lowest, with another gap and another ranking of the magnetic orders.", "The ground state's moments on uranium are the spins alone, without the orbital moments that spin–orbit coupling brings. The real moments on uranium, and their order, may be quite different, or they may vanish.", "r²SCAN puts the filled 5f levels of uranium too high and the empty ones too low, so the real gap may be much wider than r²SCAN's, as it was by 1.5 to 2 eV in our tests of three dioxides.", "r²SCAN+rVV10 can choose the wrong magnetic order, or give one to a crystal that really has none."], "caution": "The crystal's structure or ground state is in some doubt; see the notes after the results.", "structure": {"cell": {"a": 10.382, "b": 18.801, "c": 6.787, "beta": 130.32}, "sites": [["Hg", "4e", 0, -0.001, 0.25], ["U", "4e", 0, 0.6913, 0.25], ["I", "8f", 0.1457, 0.4137, 0.1525], ["I", "8f", 0.1649, 0.19, 0.1625]], "relaxed_in": "r²SCAN+rVV10", "starting_structure": "a calculated one from the Alexandria database"}, "values": {"sites": {"Hg": {"Vzz_1e21_V_per_m2": -5.95, "asymmetry": 0.78, "Vzz_axis": "towards a neighbouring Hg", "isotope": "201Hg", "quadrupole_coupling_size_MHz": 55.7, "highest_NQR_line_MHz": 30.5}, "U": {"Vzz_1e21_V_per_m2": null}, "I1": {"Vzz_1e21_V_per_m2": 9.56, "asymmetry": 0.43, "isotope": "127I", "quadrupole_coupling_size_MHz": 159, "highest_NQR_line_MHz": 46.2}, "I2": {"Vzz_1e21_V_per_m2": -16.5, "asymmetry": 0.07, "isotope": "127I", "quadrupole_coupling_size_MHz": 275, "highest_NQR_line_MHz": 82.3}}}, "ground_state": {"method": "r²SCAN+rVV10", "program": "dft", "energy_above_hull_meV_per_atom": 117, "magnetic_order": "antiferromagnetic", "kind_of_order_is_decided_in_this_method": false}, "notes_on_the_results": {"notes": ["In 10²¹ V/m², Vzz comes out as −4.86 (asymmetry 0.27) at U. That isn't given as a value, since the f shell may be partly filled, and this calculation can't be relied on for which of its orbitals are filled.", "The remaining notes are on the crystal's structure and ground state.", "Against the structure on which the magnetic orders were first compared, the lowest one's relaxation strains the crystal by up to 1.7% and shifts atoms by up to 0.04 Å."]}, "run_times": {"this_property": ["r²SCAN+rVV10 single point with electric field gradients (12 atoms, 72 k-points, spin-polarised): 8.9 min on 4 vCPUs (Intel Xeon)."]}}